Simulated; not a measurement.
{"formula": "Sc4CoPdCu2", "space_group": "R-3m", "property": "magnetic ground state among collinear orders", "method": {"name": "r²SCAN", "program": "dft", "known_error": "On metals of V to Ni other than oxides and halides in our tests, it told rightly whether a magnet has a net moment or is an antiferromagnet in 82 of 96, made strong magnets' net moments 14% too large on average, and gave moments to 13 of 22 that have no magnetic order. Its competing phases and elements may have used any of our builds. Put on one zero, their energies agreed within 0.13 meV per atom in nine of ten, but about one magnetic run in fifty ended in another state."}, "notes": ["The moments are spins alone, and a site's is that within a sphere whose radius is about 0.4 of its atom's shortest bond.", "A label such as Sc1 counts that element's sites, in the structure's order.", "r²SCAN puts the magnetic metals Cr, Fe and Co too low in energy beside many of their compounds, so one that has been made can seem unstable, most of all where that element is among its competing phases.", "Plain r²SCAN's moments in the antiferromagnetic metals that we tested were about right where the measured ones are large, but 1 to 2 μB too high where those are about 2 μB or less. Plain r²SCAN also gives moments, small or large, to many metals that have no magnetic order."], "caution": "Some of these results are doubtful; see the notes after them.", "values": {"magnetic_order": "antiferromagnetic", "kind_of_order_is_decided_in_this_method": true, "net_moment_μB_per_formula_unit": 0.0, "site_moments_μB": {"Sc1": [0.07, -0.07], "Sc2": [0.15, -0.15], "Co": [1.38, -1.38]}, "list_of_orders": [{"order": "the ground state's order (spins opposed in none of the Co–Co pairs at 4.57 Å and all at 7.92 Å)", "energy_meV_per_magnetic_atom": -25}, {"order": "parallel spins", "energy_meV_per_magnetic_atom": 0}, {"order": "spins opposed in 2/3 of the Co–Co pairs at 4.57 Å and 1/3 at 7.92 Å", "energy_meV_per_magnetic_atom": 5.2}, {"order": "spins opposed in 2/3 of the Co–Co pairs at 4.57 Å and 2/3 at 7.92 Å", "energy_meV_per_magnetic_atom": 18.2}]}, "structure": {"cell": {"a": 4.57, "c": 22.407}, "sites": [["Sc", "6c", 0, 0, 0.122], ["Sc", "6c", 0, 0, 0.3724], ["Co", "3a", 0, 0, 0], ["Pd", "3b", 0, 0, 0.5], ["Cu", "6c", 0, 0, 0.2521]], "relaxed_in": "r²SCAN", "starting_structure": "a calculated one from the Alexandria database"}, "ground_state": {"method": "r²SCAN", "program": "dft", "energy_above_hull_meV_per_atom": 27}, "notes_on_the_results": {"notes": ["By their coarse meshes of k-points, the list's energies can be several meV off.", "Spins are parallel out to 4.57 Å, and opposed in half of the Co–Co pairs at 7.92 Å and in half at 9.14 Å. The spins form alternating (001) layers, 7.5 Å apart.", "This is the lowest state found from five collinear starts. The list's distances and energies, per Co, are from rougher runs with fewer k-points, on the structure relaxed from parallel spins. With the full k-points, and relaxed only where that promised a gain, this state lies 23 meV per Co below parallel spins. Relaxing this order promised next to no gain, so its structure is the one to which the parallel start relaxed. The list leaves out the state without moments, which lies at +136."]}}